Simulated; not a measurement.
{"formula": "Ca4BiI5", "space_group": "C2/m", "property": "relaxed structure and formation energy", "method": {"name": "r²SCAN+rVV10", "program": "dft"}, "notes": ["A learned potential took the relaxation's first steps, and DFT finished it. No distortion of lower symmetry was looked for, except any that an order of spins or orbitals brings, so the crystal may be unstable against one.", "The values with spin–orbit coupling rest on a further run, with no atom moved. All the others leave it out. In our tests on four compounds of Pb, formation energies lay 0.12 eV per atom below measured enthalpies on average without the coupling, and 0.03 below with it.", "The hull is built from a list of measured and predicted phases of these elements, in the same method. Most of those were relaxed by a learned potential and then loosely by DFT, which in a few left the potential's cell as it was.", "Without spin–orbit coupling, which lowers free atoms of Tl, Pb, Bi and Po, the cohesive energy is too high.", "A label such as Ca1 counts that element's sites, in the structure's order.", "The formation energy is relative to fcc Ca, rhombohedral Bi and solid I₂.", "Our list of phases has no other structure of this formula, so none was compared.", "Without spin–orbit coupling, the gap in r²SCAN+rVV10 of a compound of Pb, Bi or Po can be far wider than the real one, as it is in PbTe and Bi₂Te₃.", "With spin–orbit coupling a gap in r²SCAN+rVV10 is usually too narrow, so it needn't be nearer the real one than the gap without."], "structure": {"cell": {"a": 19.594, "b": 4.524, "c": 8.924, "beta": 104.22}, "sites": [["Ca", "4i", 0.163, 0, 0.0968], ["Ca", "4i", 0.4958, 0, 0.7586], ["Bi", "2a", 0, 0, 0], ["I", "2c", 0, 0, 0.5], ["I", "4i", 0.331, 0, 0.158], ["I", "4i", 0.3293, 0, 0.6577]], "relaxed_in": "r²SCAN+rVV10", "before_relaxation": {"source": "a calculated one from the Alexandria database", "space_group": "C2/m", "cell": {"a": 19.923, "b": 4.584, "c": 9.142, "beta": 103.44}, "sites": [["Ca", "4i", 0.1618, 0, 0.0938], ["Ca", "4i", 0.4968, 0, 0.7609], ["Bi", "2a", 0, 0, 0], ["I", "2c", 0, 0, 0.5], ["I", "4i", 0.33, 0, 0.1522], ["I", "4i", 0.3325, 0, 0.6677]]}}, "values": {"formation_energy_eV_per_atom": -1.665, "energy_above_hull_meV_per_atom": 6, "cohesive_energy_eV_per_atom": 3.53, "band_gap_eV": 1.58, "gap_is_direct": false, "least_direct_gap_eV": 1.63, "density_g_per_cm3": 4.35, "volume_Å3_per_atom": 38.34, "magnetic_order": "none", "formation_energy_with_spin_orbit_eV_per_atom": -1.645, "band_gap_with_spin_orbit_eV": 1.32, "least_direct_gap_with_spin_orbit_eV": 1.39, "dimensions_of_bonding": 3, "is_polar": false, "nearest_neighbours_Å": {"Ca–Bi": 3.1, "Ca–I": 3.13}, "neighbours": {"Ca1": "1 Bi at 3.10 Å and 5 I (2 at 3.13, 1 at 3.20 and 2 at 3.23 Å)", "Ca2": "2 Bi at 3.11 Å and 4 I (1 at 3.16, 2 at 3.25 and 1 at 3.29 Å)", "Bi": "6 Ca (2 at 3.10 and 4 at 3.11 Å) [octahedron, angles 87 to 93°]", "I1": "4 Ca at 3.25 Å", "I2": "4 Ca (1 at 3.20, 2 at 3.23 and 1 at 3.29 Å)", "I3": "3 Ca (2 at 3.13 and 1 at 3.16 Å)"}, "lowest_mixture_of_other_formulas": [{"formula": "Ca3BiI3", "space_group": "I4_132", "share_of_atoms": 0.7, "formation_energy_eV_per_atom": -1.596, "structure_is_by_analogy": true}, {"formula": "CaI2", "space_group": "P-3m1", "share_of_atoms": 0.3, "formation_energy_eV_per_atom": -1.849, "structure_is_from": "the Materials Project"}], "energy_above_that_mixture_meV_per_atom": 6}, "notes_on_the_results": {"notes": ["Through its 5 I, Ca1 shares edges with 4 Ca, and corners with 5 Ca (Ca–I–Ca 86 to 177°). Through its 4 I, Ca2 shares an edge with 1 Ca, and corners with 9 Ca (Ca–I–Ca 86 to 180°). That count leaves out Bi.", "The relaxed crystal is itself among the listed phases, one from Alexandria.", "No moments survive from a start with parallel spins.", "The band gap is indirect, from Γ to the zone-boundary point k = (1, 0, 0). The least direct gap lies at the zone-boundary point k = (1, 0, 0). Here k is in the reciprocal axes of the conventional cell."], "on_the_method": {"known_error": "On compounds with a large volume per atom in our tests, it missed measured formation enthalpies by 0.06 eV per atom and volumes by 1.7% on average. Its competing phases and elements may have used any of our builds. Put on one zero, their energies agreed within 0.13 meV per atom in nine of ten, but about one magnetic run in fifty ended in another state."}}, "run_times": {"relaxation_and_ground_state": ["The learned potential PET-MAD, first guess at the structure, which DFT may not use (10 atoms): 12 s on 4 vCPUs (Intel Xeon).", "r²SCAN+rVV10 single point, 2 runs (10 atoms): 9 s (25 k-points) and 19 s (24 k-points, spin-polarised) on 4 vCPUs (Intel Xeon).", "r²SCAN+rVV10 relaxation, 2 runs (10 atoms): 10 s (120 k-points, 2 steps) and 18 s (24 k-points, 6 steps) on 16 vCPUs (Intel Xeon).", "r²SCAN+rVV10 single point with band energies, 2 runs (10 atoms, 24 k-points): 12 s (bands at 74 k-points) and 17 s (bands at 44 k-points) on 16 vCPUs (Intel Xeon).", "r²SCAN+rVV10+SOC single point with band energies, 2 runs (10 atoms, 25 k-points): 12 s (with a search for the band edges over many further k-points) and 18 s (bands at 11 k-points) on 16 vCPUs.", "Together these used 26 vCPU-minutes."]}}